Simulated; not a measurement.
{"formula": "ZnIn3", "space_group": "R-3m", "property": "orbital make-up of the electronic states", "method": {"name": "r²SCAN, with Löwdin's projections of the states", "program": "our DFT code", "known_error": "In our tests on 61 crystals, our DFT code and VASP agreed within 0.05 eV on a centre and 1 point on a share nine times in ten, but another choice of orbitals often changes a share by 10 to 60% of itself, and typically moves a centre by 0.1 eV, or by 0.3 for an early metal's d and 0.7 for a metal's p."}, "notes": ["Our DFT code projects the states on free atoms' orbitals, made orthogonal by Löwdin's method, and our own script averages over energy, so counts and shares are approximate.", "A shell's centre is the mean energy of the middle 80% of its filled states, over all its element's atoms, and its marks are the means around their 10% and 90% points. Its count includes its share of the bonds, so a formally empty shell has one too.", "In our tests against measurement (in arXiv:1505.05245 and arXiv:2007.11150), r²SCAN put the d states of Zn and Cd 1.6 to 3.2 eV too high.", "Energies are from the Fermi level, and states are counted down to −17 eV. A shell may have gaps between its marks, so its centre is a mean and needn't be a level. Weight in a distant band can pull a mark far out, and the centre too.", "Densities of states are of both spins, and are converged to about 5%, except beside narrow peaks and in dips. Those at the Fermi level are averaged over about 0.1 eV, so beside a steep edge they take in its tail.", "The rest of the states lies in shells that aren't named, such as most elements' outer s, or in no orbital, as between the atoms. Most metals' empty p shells aren't projected on, so their neighbours' counts and shares take in part of that weight.", "These states are calculated without spin–orbit coupling, which would split In 5p."], "values": {"filled_shells": {"Zn 3d": {"electrons_per_atom": 10.0, "centre_eV": -7.63, "lower_mark_eV": -7.9, "upper_mark_eV": -7.5}, "In 5s": {"electrons_per_atom": 1.3, "centre_eV": -4.9, "lower_mark_eV": -8.6, "upper_mark_eV": -1.2}, "In 5p": {"electrons_per_atom": 2.0, "centre_eV": -3.43, "lower_mark_eV": -7.8, "upper_mark_eV": -0.6}}, "states_at_the_fermi_level_per_eV_per_atom": 0.37, "mean_states_per_eV_per_atom_in_ranges_from_the_fermi_level": {"−1.5 to 0 eV": 0.4, "−0.3 to 0 eV": 0.39, "0 to 0.3 eV": 0.37, "0 to 1.5 eV": 0.39}, "shares_at_the_fermi_level_percent": {"In 5p": 67, "In 5s": 21, "Zn 3d": 1, "the rest": 12}, "states_at_the_fermi_level_per_eV_per_atom_of_its_element": {"Zn 3d": 0.008, "In 5s": 0.1, "In 5p": 0.33}}, "structure": {"cell": {"a": 3.587, "c": 25.679}, "sites": [["Zn", "3a", 0, 0, 0], ["In", "3b", 0, 0, 0.5], ["In", "6c", 0, 0, 0.2581]], "relaxed_in": "r²SCAN", "starting_structure": "a calculated one from the Alexandria database"}, "ground_state": {"method": "r²SCAN", "program": "our DFT code", "energy_above_hull_meV_per_atom": 60, "magnetic_order": "none"}, "notes_on_the_results": {"notes": ["Within 1.5 eV of the Fermi level the density of states, per eV and atom and averaged over about 0.1 eV, is highest (0.45) at −1.05 eV. Within 1.5 eV of the Fermi level it is lowest (0.36) at the lower end of that range."]}, "run_times": {"this_property": ["Our DFT code, r²SCAN single point with density of states (4 atoms, 12×12×12 k-mesh, 21×21×21 k-mesh for the density of states): 17 s on 16 vCPUs (AMD EPYC)."]}}